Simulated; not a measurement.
{"material": "amorphous SiO₂/largely crystalline HfO₂ with an oxide layer of 50% Sm and 50% Ti", "family": "dipole layers between amorphous silica and largely crystalline hafnia", "design": {"dopant": "Ti", "codopant": "Sm", "share": 50}, "added_cations_1e14_per_cm2": {"Sm": 3.63, "Ti": 3.63}, "method": "Learned potentials made this structure. NEP89 quenched the two films, and PET-MAD relaxed them, and then, with every mass set to 25 u, melted the middle of the stack at 5000 K, held it at 3200 K for 4.5 ps, cooled it to 1400 K in 9 ps and then to 100 K, and relaxed it. r²SCAN in our DFT code at 500 eV (PAW, Γ point, dipole correction) then relaxed it for up to 12 steps, towards 0.12 eV/Å. Atoms tagged 0 stayed where the potentials put them, and those tagged 2 moved as one body. The undoped stacks' and crystalline oxides' values were calculated beforehand in our DFT code, with the same PAW files. A threshold shift is the vacuum step of a blank, which is the same stack with a layer of HfO₂, less this stack's. The learned potential is poor for open 4f shells, so it melted Y in place of Sm, and only the DFT relaxation tells the two apart. There Sm is trivalent, with its 4f electrons held in the core, so their levels are left out of the gap.", "check_against_measurements": "This method missed its check: for six elements, differences between mean shifts were 0.32 V off, where 0.25 was allowed and predicting no change gives 0.44. That supports a large change's direction, and not its size. The other quantities are unchecked. No measured shift was compared for Sm. Measured with Ti alone, in other stacks: about +0.25 V for 1 nm of its oxide (Maeng et al., Applied Physics Letters 96, 082905, 2010).", "limits": "There is no silicon channel, gate metal or fixed charge, and the layer was put at the interface by hand. The potentials have no explicit long-range electrostatics. PET-MAD's energies favour large dipoles more than r²SCAN's do, so it probably exaggerates differences between layers. The slab's free faces can set its gap. The melt's height is fixed by an assumed volume for each oxide, which the added thickness mostly repeats.", "note": "This is one small glass. Its step scatters from glass to glass by 0.6 to 1.2 V, depending on the layer, so only the mean of many is a prediction. A state's shares are as our DFT code divides it among the atoms, and another division would give other shares.", "caution": "Some of these results are doubtful; see the notes after them.", "zero_of_the_shifts": "The blank only adds HfO₂ to HfO₂, which should shift nothing, yet its vacuum step lies 0.26 ± 0.05 V from that of the stack with no layer, for an unknown cause. So the zero of these shifts is unsure by about that much, and those from the blank were mostly more negative than the measured ones. This layer's mean shift is negative from the blank and positive from the stack with no layer, so the calculation doesn't show which way it moves a threshold.", "threshold_shift_of_all_cells_V": {"mean": -0.202, "standard_error": 0.065, "cells": 126, "mean_from_the_stack_with_no_layer": 0.062}, "r2SCAN": {"vacuum_step_hafnia_less_silica_eV": -1.368, "slab_gap_eV": 2.609, "highest_filled_state_shares": {"O": 0.93, "Si": 0.07, "Hf": 0.0, "Sm": 0.0, "Ti": 0.0}, "lowest_empty_state_shares": {"O": 0.21, "Si": 0.01, "Hf": 0.01, "Sm": 0.0, "Ti": 0.76}, "threshold_shift_V": -0.177, "largest_force_left_eV_per_angstrom": 1.103, "dopants": {"Sm": {"effective_coordination_number": 5.58, "oxygen_bond_angstrom": 2.337, "share_of_its_oxygens_on_Si": 0.67, "share_of_its_oxygens_on_Hf": 0.29}, "Ti": {"effective_coordination_number": 4.28, "oxygen_bond_angstrom": 1.877, "share_of_its_oxygens_on_Si": 0.59, "share_of_its_oxygens_on_Hf": 0.35}}, "Si_O_Si_bridges": 38, "oxygens_on_one_Si": 20, "O_O_bonds": 0}, "structure_from_the_learned_potentials": {"cell_angstrom": [10.5, 10.5, 29.0], "elements": "O Si Si Si O O O Si O O O O O O O Si O O Si Si O O Si O O Si O O Si O Si O Si O Si O O O Si O O O O O Si Si O O O Si O O O O Si O O Si O O O O O Si O Si O Si Si Si O O O O O Hf O Hf O O Hf Hf Hf Hf Hf O O O Hf O O O O Hf O Hf O O O O O O O O O O O O O Hf O Hf Hf O Hf Hf O O O O Hf Hf O O O Hf O O Hf O Hf Hf Hf O O O Hf O O O O Hf O O O Sm O O O O Ti O Sm Ti Sm O O Ti Sm O O O O O O Ti", "tags": "1110101001101010110001001000111010000111111011110110101010000101001110101111211111112121212222212212122212221221222111112111222111222211221221211111111111111111111111", "positions_angstrom": [[1.614, 6.112, 9.827], [6.054, 10.012, 9.953], [0.676, 8.787, 12.039], [6.634, 8.382, 7.366], [8.35, 2.177, 12.119], [3.826, 2.789, 8.681], [9.281, 0.948, 14.194], [9.465, 2.589, 8.134], [0.504, 2.255, 7.67], [5.621, 9.163, 11.215], [9.592, 9.29, 15.647], [0.215, 10.23, 7.628], [3.777, 0.048, 13.581], [9.564, 5.928, 5.947], [7.349, 0.431, 10.377], [0.152, 10.073, 5.992], [7.742, 8.01, 14.361], [6.579, 2.838, 10.279], [8.408, 1.641, 5.697], [4.251, 2.934, 7.142], [5.741, 6.997, 7.368], [1.794, 1.784, 13.351], [5.97, 5.375, 7.289], [7.142, 5.053, 6.225], [7.135, 5.044, 11.55], [5.689, 0.572, 5.959], [8.088, 7.968, 6.823], [10.138, 7.206, 8.257], [3.539, 1.466, 9.703], [1.671, 10.051, 11.99], [6.212, 4.425, 10.307], [8.391, 1.663, 7.332], [0.789, 6.256, 13.478], [6.766, 9.087, 8.808], [2.854, 0.858, 6.005], [1.548, 0.157, 5.333], [4.211, 0.313, 5.289], [1.859, 1.117, 9.708], [0.556, 7.158, 9.558], [4.79, 4.769, 10.976], [10.366, 5.272, 12.625], [7.3, 2.802, 14.289], [10.188, 6.934, 14.55], [4.683, 4.481, 6.842], [7.906, 1.452, 13.539], [2.697, 0.7, 12.51], [5.435, 7.822, 15.49], [9.187, 2.299, 9.7], [3.076, 2.492, 6.08], [7.859, 1.922, 10.564], [9.833, 9.009, 12.959], [6.43, 4.784, 8.725], [0.201, 8.425, 10.506], [9.149, 4.119, 7.738], [6.762, 6.911, 15.2], [2.651, 0.53, 7.615], [1.442, 7.529, 12.685], [9.586, 7.378, 6.724], [9.504, 0.503, 5.299], [8.792, 3.213, 5.298], [6.974, 1.133, 5.108], [3.553, 1.525, 11.376], [6.045, 9.573, 6.453], [1.701, 1.878, 14.967], [5.433, 1.809, 6.996], [8.686, 4.574, 6.244], [4.755, 0.392, 9.417], [10.488, 4.04, 16.685], [9.364, 8.312, 14.369], [1.196, 0.878, 8.249], [10.245, 0.319, 17.931], [10.424, 8.464, 5.826], [8.344, 10.354, 19.609], [1.305, 10.464, 20.027], [4.806, 0.462, 16.26], [8.22, 6.619, 18.526], [10.16, 1.337, 22.076], [3.038, 4.139, 19.743], [4.89, 8.036, 20.317], [8.598, 2.662, 20.262], [4.738, 1.45, 17.959], [10.116, 4.184, 19.776], [10.136, 9.192, 19.673], [6.529, 9.244, 19.806], [6.66, 5.116, 23.465], [1.262, 5.237, 19.858], [4.912, 9.068, 23.829], [4.861, 3.202, 20.192], [4.912, 7.7, 22.359], [1.364, 2.712, 20.239], [3.156, 3.866, 21.879], [6.66, 6.584, 22.07], [10.164, 3.865, 21.882], [10.16, 5.115, 23.468], [3.158, 1.336, 22.074], [8.542, 1.55, 18.547], [4.907, 3.819, 23.83], [1.413, 9.065, 23.831], [4.724, 6.976, 12.877], [10.159, 6.584, 22.075], [4.935, 0.011, 19.505], [1.412, 3.818, 23.842], [1.409, 1.008, 23.891], [8.41, 1.011, 23.89], [2.86, 0.126, 18.021], [8.407, 6.263, 23.888], [6.667, 3.864, 21.882], [4.911, 1.009, 23.883], [7.928, 3.684, 17.986], [4.911, 2.45, 22.358], [6.668, 9.113, 21.876], [1.425, 1.396, 18.665], [1.41, 7.7, 22.356], [1.409, 6.261, 23.889], [8.411, 7.702, 22.357], [1.299, 6.57, 18.067], [6.16, 5.548, 18.944], [1.785, 7.745, 16.635], [1.481, 4.759, 16.654], [1.516, 7.95, 19.881], [10.16, 10.362, 23.462], [3.225, 9.22, 19.664], [10.404, 2.91, 18.073], [6.767, 5.665, 14.124], [3.162, 6.585, 22.074], [6.663, 10.365, 23.461], [10.162, 9.114, 21.875], [6.567, 1.806, 18.797], [6.754, 3.838, 19.739], [8.374, 7.928, 20.251], [1.41, 2.452, 22.365], [8.412, 2.454, 22.363], [3.159, 10.361, 23.461], [8.415, 3.819, 23.84], [8.338, 1.549, 16.51], [4.253, 5.542, 16.226], [3.159, 5.114, 23.466], [6.664, 1.336, 22.071], [8.448, 5.261, 20.043], [4.912, 6.262, 23.892], [8.414, 9.068, 23.832], [5.043, 6.693, 17.691], [3.16, 9.113, 21.874], [7.247, 6.254, 16.604], [9.985, 5.322, 17.869], [5.502, 9.012, 13.259], [9.165, 4.238, 15.658], [3.382, 5.795, 18.663], [1.413, 0.362, 15.552], [0.433, 2.592, 15.681], [9.93, 0.527, 15.862], [4.433, 4.122, 13.863], [3.153, 9.324, 16.172], [3.147, 4.621, 15.258], [5.07, 1.952, 14.6], [5.745, 2.933, 16.503], [3.936, 8.338, 17.972], [7.536, 3.301, 16.278], [8.503, 4.537, 13.231], [2.035, 5.536, 14.181], [9.952, 7.764, 18.283], [6.719, 8.07, 18.246], [6.641, 0.476, 13.552], [3.083, 2.675, 18.307], [3.034, 2.64, 15.464], [5.279, 5.376, 12.705]]}, "structure_after_r2SCAN": {"cell_angstrom": [10.5, 10.5, 29.0], "elements": "O Si Si Si O O O Si O O O O O O O Si O O Si Si O O Si O O Si O O Si O Si O Si O Si O O O Si O O O O O Si Si O O O Si O O O O Si O O Si O O O O O Si O Si O Si Si Si O O O O O Hf O Hf O O Hf Hf Hf Hf Hf O O O Hf O O O O Hf O Hf O O O O O O O O O O O O O Hf O Hf Hf O Hf Hf O O O O Hf Hf O O O Hf O O Hf O Hf Hf Hf O O O Hf O O O O Hf O O O Sm O O O O Ti O Sm Ti Sm O O Ti Sm O O O O O O Ti", "tags": "1110101001101010110001001000111010000111111011110110101010000101001110101111211111112121212222212212122212221221222111112111222111222211221221211111111111111111111111", "positions_angstrom": [[2.315, 7.339, 9.05], [6.059, 10.048, 9.911], [0.676, 8.936, 11.908], [6.634, 8.382, 7.366], [8.467, 2.213, 12.056], [3.826, 2.789, 8.681], [9.369, 1.044, 14.162], [9.465, 2.589, 8.134], [0.504, 2.255, 7.67], [5.605, 9.196, 11.16], [9.702, 9.31, 15.509], [0.215, 10.23, 7.628], [3.759, 0.155, 13.577], [9.564, 5.928, 5.947], [7.351, 0.469, 10.332], [0.152, 10.073, 5.992], [7.742, 8.16, 14.242], [6.603, 2.887, 10.331], [8.408, 1.641, 5.697], [4.251, 2.934, 7.142], [5.741, 6.997, 7.368], [1.832, 1.943, 13.308], [5.97, 5.375, 7.289], [7.142, 5.053, 6.225], [7.152, 5.144, 11.513], [5.689, 0.572, 5.959], [8.088, 7.968, 6.823], [10.138, 7.206, 8.257], [3.543, 1.474, 9.687], [1.67, 10.187, 11.982], [6.228, 4.473, 10.311], [8.391, 1.663, 7.332], [0.866, 6.329, 13.257], [6.766, 9.087, 8.808], [2.854, 0.858, 6.005], [1.548, 0.157, 5.333], [4.211, 0.313, 5.289], [1.867, 1.119, 9.702], [0.846, 7.739, 9.192], [4.804, 4.808, 10.971], [10.638, 5.232, 12.358], [7.42, 2.934, 14.206], [10.062, 6.921, 14.182], [4.683, 4.481, 6.842], [8.015, 1.568, 13.485], [2.699, 0.818, 12.492], [5.511, 7.882, 15.545], [9.207, 2.31, 9.688], [3.076, 2.492, 6.08], [7.879, 1.948, 10.55], [9.834, 9.133, 12.824], [6.43, 4.784, 8.725], [0.202, 8.656, 10.372], [9.149, 4.119, 7.738], [6.857, 7.041, 15.167], [2.651, 0.53, 7.615], [1.444, 7.641, 12.487], [9.586, 7.378, 6.724], [9.504, 0.503, 5.299], [8.792, 3.213, 5.298], [6.974, 1.133, 5.108], [3.584, 1.594, 11.352], [6.045, 9.573, 6.453], [1.719, 2.033, 14.923], [5.433, 1.809, 6.996], [8.686, 4.574, 6.244], [4.759, 0.418, 9.382], [10.546, 4.194, 16.638], [9.369, 8.399, 14.206], [1.196, 0.878, 8.249], [10.313, 0.476, 17.841], [10.424, 8.464, 5.826], [8.403, 10.552, 19.527], [1.376, 10.683, 19.946], [4.938, 0.592, 16.2], [8.292, 6.826, 18.431], [10.231, 1.584, 22.002], [3.1, 4.322, 19.677], [4.954, 8.254, 20.243], [8.666, 2.872, 20.185], [4.813, 1.631, 17.86], [10.175, 4.39, 19.71], [10.203, 9.393, 19.597], [6.602, 9.435, 19.728], [6.731, 5.363, 23.39], [1.324, 5.436, 19.8], [4.982, 9.315, 23.755], [4.931, 3.427, 20.132], [4.982, 7.947, 22.284], [1.443, 2.923, 20.161], [3.226, 4.112, 21.804], [6.73, 6.831, 21.996], [10.234, 4.112, 21.807], [10.23, 5.361, 23.393], [3.228, 1.583, 21.999], [8.6, 1.739, 18.483], [4.978, 4.066, 23.755], [1.483, 9.312, 23.756], [4.684, 7.05, 12.865], [10.23, 6.831, 22.0], [5.014, 0.197, 19.394], [1.482, 4.065, 23.767], [1.48, 1.254, 23.817], [8.48, 1.258, 23.816], [2.929, 0.334, 17.924], [8.477, 6.51, 23.814], [6.738, 4.11, 21.807], [4.982, 1.256, 23.809], [8.008, 3.839, 17.888], [4.981, 2.697, 22.283], [6.738, 9.36, 21.801], [1.498, 1.6, 18.582], [1.48, 7.946, 22.281], [1.479, 6.508, 23.814], [8.481, 7.948, 22.282], [1.358, 6.758, 18.013], [6.236, 5.708, 18.773], [1.811, 7.821, 16.494], [1.553, 4.879, 16.593], [1.578, 8.167, 19.812], [10.23, 10.608, 23.387], [3.288, 9.442, 19.589], [10.461, 3.084, 18.023], [6.773, 5.796, 14.108], [3.232, 6.832, 22.0], [6.733, 10.612, 23.386], [10.233, 9.361, 21.8], [6.626, 2.012, 18.732], [6.822, 4.04, 19.647], [8.442, 8.148, 20.172], [1.48, 2.699, 22.291], [8.482, 2.701, 22.288], [3.23, 10.608, 23.386], [8.486, 4.066, 23.765], [8.39, 1.661, 16.449], [4.304, 5.645, 16.195], [3.229, 5.36, 23.391], [6.734, 1.582, 21.996], [8.498, 5.465, 19.944], [4.982, 6.508, 23.817], [8.484, 9.315, 23.757], [5.049, 6.886, 17.639], [3.23, 9.36, 21.799], [7.563, 6.494, 16.491], [10.072, 5.498, 17.793], [5.557, 9.114, 13.249], [9.243, 4.378, 15.6], [3.426, 5.984, 18.602], [1.432, 0.499, 15.464], [0.466, 2.72, 15.662], [9.995, 0.57, 15.817], [4.421, 4.265, 13.822], [3.195, 9.475, 16.028], [3.15, 4.783, 15.238], [5.122, 2.106, 14.46], [5.826, 3.072, 16.415], [3.919, 8.5, 17.926], [7.621, 3.399, 16.194], [8.669, 4.765, 13.186], [2.068, 5.75, 14.142], [10.034, 7.961, 18.224], [6.749, 8.236, 18.18], [6.744, 0.603, 13.47], [3.165, 2.862, 18.246], [3.054, 2.773, 15.44], [5.299, 5.473, 12.684]]}, "notes_on_the_results": {"known_limit": "Where our DFT code holds a lanthanide's 4f shell in the core, it uses pslibrary's PAW files with an added f projector. That projector was set by agreement with VASP, so a repeat in VASP isn't wholly independent. "}, "run_times": ["melt and quench of 2 cells with the learned potential PET-MAD, 64 runs (166 atoms): 2,433 to 7,972 s each on 4 vCPUs (AMD EPYC, Intel Xeon).", "r²SCAN relaxation in our DFT code, 128 runs (166 atoms): 126 to 1,040 s each on 16 vCPUs (AMD EPYC, Intel Xeon).", "HSE06 single point in our DFT code, 4 runs (166 atoms): 474 to 921 s each on 16 vCPUs (AMD EPYC)."]}